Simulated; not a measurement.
{"formula": "DyAl3(BO3)4", "space_group": "R32", "property": "dielectric response", "method": {"name": "r²SCAN perturbation theory, at 0 K", "program": "our DFT code", "known_error": "In our tests against measurements, in r²SCAN, electronic permittivities of main-group and closed-shell compounds were typically 4% too high (65 crystals), and static ones under 20 were 4% off (85, mostly measured at room temperature); in oxides with 4f in the core, three electronic ones were within 7% and four static ones under 30 were 1 to 22% off."}, "notes": ["The indices and the reflectance, at normal incidence, hold well below the gap and above the vibrations, and the polarisability is by Clausius and Mossotti's relation. A single permittivity is a mean over directions, and the single index and the reflectance follow from the mean electronic permittivity. The principal indices are listed lowest first, and the birefringence is their spread.", "Tensors have x along a and y in the plane of a and b, and a Born tensor is that of the atom at its site's listed position, with a row for each direction of the field. An element's sites are numbered in the structure's order.", "The listed frequencies are harmonic, at Γ and transverse, with each degenerate set given once. Stability away from Γ wasn't calculated.", "The static permittivity is for a cell that keeps its shape, so it leaves out any part from a piezoelectric strain.", "The remaining notes are on the crystal's structure and ground state.", "Dy is calculated as trivalent, with its 4f electrons held in the core, so their moment and levels are left out. Its PAW file is pslibrary's, regenerated with an added f projector that was set by agreement with VASP.", "The gap in r²SCAN is usually too narrow, but the 4f levels that are left out, above all Pr's and Tb's, can really lie inside a wide gap, and make the real one narrower still."], "structure": {"cell": {"a": 9.283, "c": 7.219}, "sites": [["Dy", "3a", 0, 0, 0], ["Al", "9d", 0.5557, 0, 0], ["B", "3b", 0, 0, 0.5], ["B", "9e", 0.4431, 0, 0.5], ["O", "9e", 0.5914, 0, 0.5], ["O", "9e", 0.8512, 0, 0.5], ["O", "18f", 0.0331, 0.2169, 0.1879]], "relaxed_in": "r²SCAN", "starting_structure": "a measured one from the Crystallography Open Database"}, "values": {"static_permittivity": 10.2, "electronic_permittivity": 3.08, "ionic_permittivity": 7.16, "refractive_index": 1.76, "principal_refractive_indices": [1.707, 1.78, 1.78], "birefringence": 0.073, "reflectance_below_the_gap": 0.075, "electronic_polarisability_Å3_per_formula_unit": 17.6, "static_permittivity_tensor": [[9.67, 0, 0], [0, 9.67, 0], [0, 0, 11.4]], "electronic_permittivity_tensor": [[3.17, 0, 0], [0, 3.17, 0], [0, 0, 2.91]], "born_charges_e": [{"site": "Dy", "mean": 3.8, "tensor": [[3.84, 0, 0], [0, 3.84, 0], [0, 0, 3.73]]}, {"site": "Al", "mean": 3.21, "tensor": [[3.18, 0, 0], [0, 3.26, 0.06], [0, 0.08, 3.18]]}, {"site": "B1", "mean": 2.27, "tensor": [[2.84, 0, 0], [0, 2.84, 0], [0, 0, 1.12]]}, {"site": "B2", "mean": 2.22, "tensor": [[2.5, 0, 0], [0, 2.95, 0.14], [0, -0.05, 1.2]]}, {"site": "O1", "mean": -1.85, "tensor": [[-2.5, 0, 0], [0, -1.62, -0.12], [0, -0.07, -1.43]]}, {"site": "O2", "mean": -1.82, "tensor": [[-2.58, 0, 0], [0, -1.43, -0.25], [0, -0.2, -1.45]]}, {"site": "O3", "mean": -1.89, "tensor": [[-2.46, 0.08, -0.11], [0.1, -1.65, -0.34], [-0.08, -0.35, -1.56]]}], "infrared_active_frequencies_cm-1": [69, 104, 220, 229, 243, 260, 294, 304, 328, 339, 376, 383, 400, 422, 458, 483, 491, 494, 532, 613, 665, 676, 680, 707, 758, 771, 996, 1261, 1296, 1335, 1351], "permittivity_that_each_adds": [1.49, 1.54, 0.0, 0.0, 0.02, 0.02, 0.32, 0.02, 0.04, 0.28, 0.38, 0.4, 0.06, 0.05, 0.13, 0.0, 0.07, 1.33, 0.08, 0.02, 0.02, 0.0, 0.28, 0.02, 0.04, 0.05, 0.01, 0.3, 0.05, 0.0, 0.15], "other_optical_frequencies_cm-1": [263, 392, 559, 674, 971, 1023, 1307], "highest_polar_longitudinal_frequency_cm-1": 1468}, "ground_state": {"method": "r²SCAN", "program": "our DFT code", "energy_above_hull_meV_per_atom": 0, "magnetic_order_without_4f_moments": "none"}, "notes_on_the_results": {"notes": ["Of the 7.16 that the ions add to the mean permittivity, 1.54 comes from the vibration at 104 cm⁻¹ (kinetic energy 56% Dy, 29% O and 10% Al), 1.49 from that at 69 cm⁻¹ (45% Dy and 44% O) and 1.33 from that at 494 cm⁻¹ (51% Al and 45% O). The polar vibrations' mean frequency, weighted by what each adds and taken over inverse squares, is 123 cm⁻¹.", "The lowest optical vibration's kinetic energy is 45% Dy and 44% O, and the highest one's 72% B and 28% O."]}, "run_times": {"this_property": ["Our DFT code, r²SCAN DFPT Γ-point phonons, permittivity and Born charges with their ground state (20 atoms, 4×4×4 k-mesh): 4.3 min on 16 vCPUs (AMD EPYC)."]}}